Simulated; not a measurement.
{"formula": "SmRu2Ge2", "space_group": "I4/mmm", "property": "surface energy and work function", "of": {"face": "(0 0 1)", "termination": "half a plane of Sm, with Ge at 1.31 Å beneath it as cut"}, "method": {"name": "r²SCAN on a slab", "program": "our DFT code", "known_error": "In our r²SCAN tests, work functions were 0.2 eV too low on average and up to 0.7 (37 faces of 16 crystals), and five elements' mean surface energies within 21% of measurement; compounds' are untested."}, "notes": ["The surface stress is rough: in our test on one face of a metal, it went from 0.8 to 1.9 N/m with the mesh and the thickness.", "The cut leaves half of one plane on each side, and a face that ends in a whole plane can have very different values.", "The cut breaks 22.1 Sm–Ge (3.29 Å), 22.1 Sm–Ru (3.27 Å) and 5.5 Ge–Ge (2.63 Å) bonds per nm², for the two new faces together.", "The slab is bare and stoichiometric. A learned potential (PET-OMat) chose its cut and starting positions, from which r²SCAN relaxed it. A reconstruction may have been missed, and no other thickness was tried.", "The remaining notes are on the crystal's structure and ground state.", "Sm is calculated as trivalent, with its 4f electrons held in the core, so their moment and levels are left out. Its PAW file is pslibrary's, regenerated with an added f projector that was set by agreement with VASP."], "values": {"surface_energy_J_per_m2": 1.27, "work_function_eV": 2.53, "tensile_surface_stress_averaged_over_directions_N_per_m": 0.3, "outer_atoms_move_out_from_slab_middle_A": {"Sm": -0.52}}, "structure": {"cell": {"a": 4.259, "c": 9.913}, "sites": [["Sm", "2a", 0, 0, 0], ["Ru", "4d", 0, 0.5, 0.25], ["Ge", "4e", 0, 0, 0.3675]], "relaxed_in": "r²SCAN", "starting_structure": "a measured one from the Crystallography Open Database", "slab": {"atoms": 30, "thickness_A": 14.9, "surface_cell": {"a": 6.02, "b": 6.02, "gamma": 90.0}}}, "ground_state": {"method": "r²SCAN", "program": "our DFT code", "energy_above_hull_meV_per_atom": 0, "magnetic_order_without_4f_moments": "none"}, "notes_on_the_results": {"notes": ["Another cut of this face gives 1.36 J/m², as the mean of its two sides."]}, "run_times": {"this_property": ["The learned potential PET-OMat, first guess at the structure, which DFT may not use (5 atoms): 9 s on 4 vCPUs (AMD EPYC).", "The learned potential PET-OMat, screening and relaxations of candidate slabs, 3 runs (at most 112 atoms): from 34 s (1 face) to 2.2 min (12 faces) on 16 vCPUs (AMD EPYC), summing to 3.4 min.", "Our DFT code, r²SCAN relaxation in a fixed cell, 5 runs (cell with vacuum): from 22 s (15 atoms, 81 k-points, 5 steps) to 1.9 min (40 atoms, 36 k-points, 6 steps) on 16 vCPUs (Intel Xeon), summing to 4.8 min.", "Our DFT code, r²SCAN single point, 4 runs: from 64 s (5 atoms, 2,366 k-points) to 2.1 min (5 atoms, 2,275 k-points) on 4 vCPUs (Intel Xeon), summing to 6.0 min.", "Our DFT code, r²SCAN single point, 6 runs: from 26 s (10 atoms, 1,134 k-points) to 97 s (40 atoms, 78 k-points, cell with vacuum) on 16 vCPUs (Intel Xeon), summing to 5.8 min.", "Together these used 4.1 vCPU-hours.", "These runs were for 5 cuts of its faces together."]}}